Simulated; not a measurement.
{"formula": "TiPtAl", "space_group": "P6_3/mmc", "property": "plasma frequency and Fermi velocity", "method": {"name": "r²SCAN", "program": "The DFT code and BoltzTraP2 26.3.1", "known_error": "In our tests on 28 metals, its plasma frequencies missed the measured ones by 13% in the median and were mostly too high, most of all in the magnets Fe and FeSn, at 1.7 and 2.6 times the measured."}, "notes": ["BoltzTraP2 interpolated the bands from 4686 irreducible k-points. The sums over the Fermi surface are at 300 K, without spin–orbit coupling, averaged over magnetic domains. The plasma frequency is Drude's, unscreened. All electrons are taken to have one mean free path λ, which isn't calculated. Correlations that make electrons heavier are left out.", "These are the figures of the magnetic order that is given, and can change much with that order.", "The remaining notes are on the crystal's structure and ground state.", "A crystal with this formula and space group has been made, but this one began from another, predicted structure, and needn't have the same arrangement of atoms.", "r²SCAN can give a metal moments that are too large, or that the real one lacks, and can choose the wrong order."], "caution": "The crystal's structure or ground state is in some doubt; see the notes after the results.", "structure": {"cell": {"a": 4.321, "c": 11.571}, "sites": [["Ti", "2a", 0, 0, 0], ["Ti", "2b", 0, 0, 0.25], ["Pt", "4f", "1/3", "2/3", 0.1283], ["Al", "4f", "1/3", "2/3", 0.6032]], "relaxed_in": "r²SCAN", "starting_structure": "a calculated one from the Alexandria database"}, "values": {"plasma_frequency_eV": 3.12, "rms_fermi_velocity_1e5_m_per_s": 3.99, "resistivity_times_mean_free_path_1e-16_ohm_m2": 21.6, "lowest_plasma_frequency_eV": 3.03, "highest_plasma_frequency_eV": 3.3, "resistivity_times_mean_free_path_along_best_axis_1e-16_ohm_m2": 19.3, "resistivity_times_mean_free_path_along_worst_axis_1e-16_ohm_m2": 23.0}, "ground_state": {"method": "r²SCAN", "program": "dft", "energy_above_hull_meV_per_atom": 29, "magnetic_order": "antiferromagnetic"}, "notes_on_the_results": {"notes": ["The plasma frequency is 3.03 eV in the ab plane and 3.30 along c, with a root mean square of 3.12. On their own k-mesh, these sums have 0.37 states per eV and atom at the Fermi level.", "The resistivity times λ is 23.0 × 10⁻¹⁶ Ω m² in the ab plane and 19.3 along c, with a harmonic mean of 21.6.", "The remaining notes are on the crystal's structure and ground state.", "The crystal lies 29 meV per atom above another structure of this formula, one built by analogy with a form of HfPtAl, in space group P-62c."]}, "run_times": {"this_property": ["r²SCAN single point with band energies, 29 runs (24 atoms, 360 k-points, spin-polarised): from 62 s (bands at 354 k-points) to 4.2 min (bands at 335 k-points) on 16 vCPUs, summing to 60 min.", "BoltzTraP2, band interpolation and Boltzmann transport, 5 runs (24 atoms): from 4 s (24 bands, 46 irreducible k-points) to 25 s (26 bands, 1,770 irreducible k-points) on 4 vCPUs (AMD EPYC), summing to 49 s.", "BoltzTraP2, band interpolation and Boltzmann transport (24 atoms, 26 bands, 4,686 irreducible k-points): 89 s on 32 vCPUs (AMD EPYC).", "Together these used 17 vCPU-hours."]}}